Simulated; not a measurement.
{"material": "amorphous SiO₂/largely crystalline HfO₂ with an oxide layer of 50% La and 50% Sm", "family": "dipole layers between amorphous silica and largely crystalline hafnia", "design": {"dopant": "La", "codopant": "Sm", "share": 50}, "added_cations_1e14_per_cm2": {"La": 3.63, "Sm": 3.63}, "method": "Learned potentials made this structure. NEP89 quenched the two films, and PET-MAD relaxed them, and then, with every mass set to 25 u, melted the middle of the stack at 5000 K, held it at 3200 K for 4.5 ps, cooled it to 1400 K in 9 ps and then to 100 K, and relaxed it. r²SCAN in our DFT code at 500 eV (PAW, Γ point, dipole correction) then relaxed it for up to 12 steps, towards 0.12 eV/Å. Atoms tagged 0 stayed where the potentials put them, and those tagged 2 moved as one body. The undoped stacks' and crystalline oxides' values were calculated beforehand in our DFT code, with the same PAW files. A threshold shift is the vacuum step of a blank, which is the same stack with a layer of HfO₂, less this stack's. The learned potential is poor for open 4f shells, so it melted Y in place of Sm, and only the DFT relaxation tells the two apart. There Sm is trivalent, with its 4f electrons held in the core, so their levels are left out of the gap.", "check_against_measurements": "This method missed its check: for six elements, differences between mean shifts were 0.32 V off, where 0.25 was allowed and predicting no change gives 0.44. That supports a large change's direction, and not its size. The other quantities are unchecked. No measured shift was compared for Sm.", "limits": "There is no silicon channel, gate metal or fixed charge, and the layer was put at the interface by hand. The potentials have no explicit long-range electrostatics. PET-MAD's energies favour large dipoles more than r²SCAN's do, so it probably exaggerates differences between layers. The slab's free faces can set its gap. The melt's height is fixed by an assumed volume for each oxide, which the added thickness mostly repeats.", "note": "This is one small glass. Its step scatters from glass to glass by 0.6 to 1.2 V, depending on the layer, so only the mean of many is a prediction. A state's shares are as our DFT code divides it among the atoms, and another division would give other shares.", "caution": "Some of these results are doubtful; see the notes after them.", "zero_of_the_shifts": "The blank only adds HfO₂ to HfO₂, which should shift nothing, yet its vacuum step lies 0.26 ± 0.05 V from that of the stack with no layer, for an unknown cause. So the zero of these shifts is unsure by about that much, and those from the blank were mostly more negative than the measured ones.", "threshold_shift_of_all_cells_V": {"mean": -0.546, "standard_error": 0.072, "cells": 128, "mean_from_the_stack_with_no_layer": -0.282}, "r2SCAN": {"vacuum_step_hafnia_less_silica_eV": -1.668, "slab_gap_eV": 3.973, "highest_filled_state_shares": {"O": 0.96, "Si": 0.03, "Hf": 0.0, "La": 0.0, "Sm": 0.01}, "lowest_empty_state_shares": {"O": 0.48, "Si": 0.0, "Hf": 0.46, "La": 0.04, "Sm": 0.02}, "threshold_shift_V": -0.335, "largest_force_left_eV_per_angstrom": 0.115, "dopants": {"La": {"effective_coordination_number": 5.15, "oxygen_bond_angstrom": 2.405, "share_of_its_oxygens_on_Si": 0.45, "share_of_its_oxygens_on_Hf": 0.45}, "Sm": {"effective_coordination_number": 6.45, "oxygen_bond_angstrom": 2.363, "share_of_its_oxygens_on_Si": 0.5, "share_of_its_oxygens_on_Hf": 0.46}}, "Si_O_Si_bridges": 42, "oxygens_on_one_Si": 12, "O_O_bonds": 0}, "structure_from_the_learned_potentials": {"cell_angstrom": [10.5, 10.5, 30.0], "elements": "O O Si O Si Si Si O O O O Si O O O O O O O Si O Si O Si O Si Si O O Si O Si O O O O O Si O O Si O Si Si O O Si O O O O Si Si O O O Si O Si O O O O O O O O Si O Si Si O Hf O O Hf O Hf O O Hf O Hf O O O O O Hf Hf O O Hf O O O O Hf O O Hf O O O O O O O Hf Hf O O O O Hf O Hf O Hf Hf O O Hf Hf Hf O O Hf O O Hf O Hf O O O O Hf O Hf O O O O O O O O O O La O O O Sm O Sm La La La O O Sm Sm", "tags": "01110001101101101001010101101101101111000100010111111011000110001001110122111111122221211221121121211211112212212122222112221121222221112211212111111111111111111111", "positions_angstrom": [[1.367, 3.552, 9.296], [10.498, 4.805, 11.026], [6.819, 5.015, 9.829], [6.271, 5.111, 13.31], [2.68, 0.043, 7.501], [1.785, 3.06, 7.8], [7.221, 2.867, 6.185], [5.201, 10.05, 14.102], [9.088, 10.114, 10.955], [1.906, 1.447, 7.733], [6.799, 9.799, 12.044], [3.032, 7.413, 12.188], [5.672, 4.278, 8.888], [9.695, 7.436, 10.965], [4.069, 6.124, 12.344], [3.459, 10.0, 8.847], [7.574, 8.773, 14.614], [0.466, 3.497, 6.874], [2.461, 7.602, 8.826], [1.295, 2.238, 13.316], [6.526, 1.433, 5.783], [0.139, 6.291, 11.66], [8.234, 2.994, 7.537], [7.544, 10.371, 10.717], [9.153, 5.465, 6.807], [5.701, 6.27, 12.359], [6.783, 2.629, 11.473], [6.089, 9.77, 7.017], [7.247, 1.417, 10.548], [6.434, 9.131, 13.478], [8.081, 5.749, 9.125], [10.197, 8.988, 10.937], [0.459, 9.282, 12.343], [5.876, 3.805, 6.398], [0.83, 0.776, 13.991], [1.47, 3.468, 17.308], [6.171, 6.155, 10.812], [1.224, 3.674, 10.925], [10.291, 7.312, 8.12], [7.688, 7.738, 7.595], [4.943, 3.433, 7.708], [7.502, 3.947, 10.847], [8.811, 6.591, 7.928], [9.366, 3.856, 6.654], [3.839, 0.305, 6.353], [3.709, 8.359, 11.013], [5.399, 0.698, 6.75], [5.174, 2.451, 14.668], [7.58, 2.457, 12.938], [8.909, 2.543, 15.119], [2.774, 7.955, 13.68], [8.769, 8.922, 15.728], [8.138, 1.529, 14.165], [5.242, 8.067, 8.807], [5.234, 2.753, 11.608], [0.827, 2.252, 11.719], [3.756, 8.474, 9.379], [8.5, 3.417, 5.265], [6.584, 8.789, 8.185], [9.789, 5.19, 15.757], [10.197, 6.17, 13.206], [1.533, 9.385, 7.204], [3.312, 3.668, 7.498], [7.314, 9.8, 9.234], [5.91, 7.688, 13.066], [0.505, 9.265, 9.597], [5.182, 1.82, 7.94], [10.356, 10.066, 13.606], [8.941, 0.324, 13.458], [5.49, 0.942, 15.049], [1.046, 8.33, 8.383], [4.771, 3.862, 17.416], [8.439, 9.71, 23.201], [4.941, 0.646, 24.728], [6.537, 9.892, 19.042], [10.181, 0.986, 20.714], [5.152, 7.267, 20.182], [5.056, 3.512, 19.343], [10.448, 7.627, 18.961], [3.272, 4.733, 15.147], [4.717, 8.919, 19.012], [10.187, 5.578, 22.919], [1.435, 4.459, 23.205], [3.189, 0.322, 22.916], [3.188, 5.57, 22.91], [10.195, 9.029, 14.866], [10.189, 0.328, 22.908], [3.267, 2.394, 19.127], [10.154, 6.287, 20.67], [6.689, 7.046, 24.301], [1.437, 0.644, 24.729], [6.798, 2.314, 19.072], [3.252, 1.007, 20.696], [1.435, 3.086, 24.679], [1.352, 4.836, 21.005], [1.436, 10.074, 21.174], [4.934, 3.088, 24.683], [10.235, 6.272, 17.291], [3.187, 3.044, 22.723], [1.394, 7.317, 20.996], [8.376, 3.496, 19.606], [8.436, 5.898, 24.735], [3.091, 10.154, 19.141], [2.973, 7.594, 19.102], [10.456, 10.295, 19.077], [4.571, 0.622, 16.325], [10.188, 8.301, 22.722], [6.688, 8.299, 22.718], [6.7, 6.156, 20.787], [10.189, 7.048, 24.307], [4.938, 5.897, 24.724], [3.147, 4.976, 19.175], [10.189, 3.052, 22.721], [5.029, 1.981, 20.824], [3.189, 7.043, 24.298], [3.188, 8.296, 22.714], [10.19, 1.794, 24.303], [6.69, 0.327, 22.911], [6.689, 1.792, 24.306], [1.549, 3.523, 19.307], [8.487, 10.048, 20.984], [8.44, 0.645, 24.729], [1.438, 9.71, 23.2], [3.189, 1.793, 24.307], [1.462, 8.864, 19.601], [6.781, 4.892, 19.244], [8.438, 8.34, 24.674], [3.172, 6.254, 20.688], [4.938, 8.338, 24.672], [8.44, 3.086, 24.676], [4.938, 4.455, 23.204], [6.689, 5.574, 22.913], [8.439, 4.462, 23.206], [8.405, 2.012, 20.956], [4.894, 10.005, 21.058], [8.303, 7.238, 20.302], [1.441, 8.338, 24.673], [4.94, 9.709, 23.2], [1.438, 2.022, 20.757], [6.676, 0.761, 20.588], [1.44, 5.897, 24.73], [8.802, 7.636, 16.76], [6.683, 3.048, 22.725], [4.904, 4.851, 21.093], [1.507, 6.662, 16.541], [8.805, 10.128, 16.799], [10.01, 5.063, 18.978], [1.656, 6.842, 11.546], [4.562, 8.281, 17.122], [1.901, 0.696, 16.482], [10.421, 1.559, 16.776], [10.07, 2.463, 19.073], [2.807, 2.185, 13.852], [2.437, 4.168, 11.825], [4.173, 3.782, 13.135], [0.553, 3.484, 14.034], [1.306, 5.462, 14.603], [3.052, 9.466, 15.562], [3.82, 5.95, 17.046], [8.588, 4.575, 13.881], [7.08, 0.802, 15.115], [8.527, 4.823, 21.151], [8.604, 9.042, 18.849], [3.322, 2.566, 16.221]]}, "structure_after_r2SCAN": {"cell_angstrom": [10.5, 10.5, 30.0], "elements": "O O Si O Si Si Si O O O O Si O O O O O O O Si O Si O Si O Si Si O O Si O Si O O O O O Si O O Si O Si Si O O Si O O O O Si Si O O O Si O Si O O O O O O O O Si O Si Si O Hf O O Hf O Hf O O Hf O Hf O O O O O Hf Hf O O Hf O O O O Hf O O Hf O O O O O O O Hf Hf O O O O Hf O Hf O Hf Hf O O Hf Hf Hf O O Hf O O Hf O Hf O O O O Hf O Hf O O O O O O O O O O La O O O Sm O Sm La La La O O Sm Sm", "tags": "01110001101101101001010101101101101111000100010111111011000110001001110122111111122221211221121121211211112212212122222112221121222221112211212111111111111111111111", "positions_angstrom": [[1.367, 3.552, 9.296], [10.404, 4.894, 10.882], [6.799, 5.049, 9.817], [6.208, 5.222, 13.245], [2.68, 0.043, 7.501], [1.785, 3.06, 7.8], [7.221, 2.867, 6.185], [5.06, 10.098, 14.032], [9.068, 10.204, 10.939], [1.906, 1.447, 7.733], [6.715, 9.949, 11.99], [2.936, 7.445, 12.142], [5.672, 4.278, 8.888], [9.587, 7.542, 10.876], [4.003, 6.186, 12.252], [3.459, 10.0, 8.847], [7.454, 8.84, 14.53], [0.466, 3.497, 6.874], [2.461, 7.602, 8.826], [1.114, 2.382, 13.292], [6.526, 1.433, 5.783], [-0.018, 6.359, 11.556], [8.234, 2.994, 7.537], [7.526, 10.459, 10.675], [9.153, 5.465, 6.807], [5.636, 6.359, 12.277], [6.742, 2.661, 11.434], [6.089, 9.77, 7.017], [7.289, 1.51, 10.47], [6.324, 9.23, 13.391], [8.081, 5.749, 9.125], [10.158, 9.067, 10.916], [0.406, 9.361, 12.334], [5.876, 3.805, 6.398], [0.669, 0.91, 13.972], [1.279, 3.616, 17.276], [6.122, 6.22, 10.74], [1.115, 3.748, 10.888], [10.291, 7.312, 8.12], [7.688, 7.738, 7.595], [4.943, 3.433, 7.708], [7.448, 4.021, 10.89], [8.811, 6.591, 7.928], [9.366, 3.856, 6.654], [3.839, 0.305, 6.353], [3.63, 8.415, 11.01], [5.399, 0.698, 6.75], [5.035, 2.468, 14.645], [7.472, 2.498, 12.931], [8.774, 2.572, 15.135], [2.655, 7.904, 13.666], [8.653, 9.021, 15.628], [8.015, 1.572, 14.159], [5.242, 8.067, 8.807], [5.186, 2.715, 11.531], [0.7, 2.344, 11.684], [3.756, 8.474, 9.379], [8.5, 3.417, 5.265], [6.584, 8.789, 8.185], [9.721, 5.392, 15.697], [9.936, 6.252, 13.062], [1.533, 9.385, 7.204], [3.312, 3.668, 7.498], [7.314, 9.8, 9.234], [5.818, 7.799, 12.93], [0.505, 9.265, 9.597], [5.182, 1.82, 7.94], [10.256, 10.165, 13.566], [8.819, 0.374, 13.439], [5.343, 0.957, 15.016], [1.046, 8.33, 8.383], [4.686, 4.06, 17.402], [8.26, 10.004, 23.14], [4.762, 0.94, 24.668], [6.326, 10.205, 18.985], [9.994, 1.241, 20.658], [5.031, 7.532, 20.085], [4.887, 3.762, 19.332], [10.319, 7.836, 18.888], [3.192, 4.89, 15.138], [4.551, 9.174, 18.937], [10.008, 5.872, 22.859], [1.256, 4.753, 23.144], [3.01, 0.616, 22.856], [3.008, 5.864, 22.85], [10.097, 9.086, 14.796], [10.01, 0.622, 22.848], [3.109, 2.623, 19.066], [9.998, 6.526, 20.597], [6.51, 7.34, 24.241], [1.258, 0.938, 24.669], [6.614, 2.562, 19.049], [3.077, 1.244, 20.633], [1.255, 3.38, 24.619], [1.191, 5.097, 20.944], [1.254, 10.331, 21.114], [4.755, 3.382, 24.623], [10.157, 6.467, 17.217], [3.008, 3.338, 22.662], [1.218, 7.579, 20.96], [8.204, 3.742, 19.56], [8.257, 6.192, 24.675], [2.917, 10.393, 19.09], [2.815, 7.848, 19.079], [10.279, 10.544, 19.016], [4.435, 0.636, 16.297], [10.008, 8.595, 22.662], [6.509, 8.593, 22.658], [6.537, 6.41, 20.73], [10.01, 7.342, 24.247], [4.759, 6.191, 24.664], [2.965, 5.206, 19.111], [10.01, 3.346, 22.661], [4.842, 2.245, 20.809], [3.01, 7.337, 24.237], [3.009, 8.59, 22.654], [10.011, 2.088, 24.242], [6.511, 0.621, 22.851], [6.51, 2.086, 24.246], [1.37, 3.749, 19.255], [8.302, 10.324, 20.934], [8.26, 0.939, 24.668], [1.259, 10.004, 23.14], [3.01, 2.087, 24.247], [1.293, 9.109, 19.552], [6.61, 5.143, 19.199], [8.259, 8.634, 24.614], [2.986, 6.497, 20.618], [4.758, 8.632, 24.612], [8.261, 3.38, 24.616], [4.759, 4.749, 23.144], [6.51, 5.868, 22.852], [8.26, 4.756, 23.146], [8.224, 2.286, 20.926], [4.709, 10.267, 21.008], [8.153, 7.473, 20.275], [1.261, 8.632, 24.613], [4.76, 10.003, 23.14], [1.267, 2.272, 20.711], [6.491, 1.032, 20.544], [1.261, 6.191, 24.67], [8.666, 7.763, 16.686], [6.504, 3.342, 22.665], [4.722, 5.135, 21.042], [1.424, 6.935, 16.478], [8.688, 10.267, 16.649], [9.875, 5.277, 18.914], [1.521, 6.892, 11.564], [4.452, 8.432, 17.088], [1.73, 0.704, 16.471], [10.292, 1.665, 16.787], [9.888, 2.689, 19.047], [2.607, 2.34, 13.873], [2.288, 4.289, 11.81], [4.102, 3.847, 13.064], [0.35, 3.656, 13.923], [1.249, 5.73, 14.442], [2.865, 9.512, 15.539], [3.736, 6.134, 16.985], [8.487, 4.625, 13.873], [6.932, 0.832, 15.062], [8.363, 5.071, 21.091], [8.397, 9.256, 18.762], [3.205, 2.677, 16.251]]}, "notes_on_the_results": {"known_limit": "Where our DFT code holds a lanthanide's 4f shell in the core, it uses pslibrary's PAW files with an added f projector. That projector was set by agreement with VASP, so a repeat in VASP isn't wholly independent. "}, "run_times": ["melt and quench of 2 cells with the learned potential PET-MAD, 64 runs (164 atoms): 2,513 to 6,662 s each on 4 vCPUs (AMD EPYC, Intel Xeon).", "r²SCAN relaxation in our DFT code, 128 runs (164 atoms): 166 to 1,082 s each on 16 vCPUs (AMD EPYC, Intel Xeon).", "HSE06 single point in our DFT code, 4 runs (164 atoms): 564 to 1,004 s each on 16 vCPUs (AMD EPYC, Intel Xeon)."]}